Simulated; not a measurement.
{"formula": "NbAl3", "space_group": "I4/mmm", "property": "relaxed structure and ground state", "method": {"name": "vdW-DF-cx", "program": "VASP 6.6.1", "in_general": "The crystal is relaxed with density functional theory in VASP, a plane-wave PAW code, using vdW-DF-cx, a nonlocal van der Waals functional, with spin. DFT starts from a learned potential's guess (PET-MAD or PET-OMat) where that lies near the starting structure, and from the starting structure too where the guess goes far. A few collinear magnetic orders are tried wherever a moment survives, and the relaxation keeps the starting symmetry unless such an order lowers it. All this is at 0 K, for perfectly ordered crystals, without zero-point energy, spin–orbit coupling or a Hubbard U. VASP gives the energies, forces and stresses, and our own optimiser moves the atoms and the cell, with the stress corrected for the finite cutoff."}, "values": {"volume_Å3_per_atom": 15.8, "density_g_per_cm3": 4.57, "formation_energy_eV_per_atom": -0.42, "band_gap_eV": 0.0, "magnetic_order": "none"}, "structure": {"cell": {"a": 3.835, "c": 8.591}, "sites": [["Nb", "2a", 0, 0, 0], ["Al", "2b", 0, 0, 0.5], ["Al", "4d", 0, 0.5, 0.25]], "relaxed_in": "vdW-DF-cx", "starting_structure": "a calculated one from the Materials Project", "before_relaxation": {"space_group": "I4/mmm", "cell": {"a": 3.834, "c": 8.585}, "sites": [["Nb", "2a", 0, 0, 0], ["Al", "2b", 0, 0, 0.5], ["Al", "4d", 0, 0.5, 0.25]]}}, "notes_on_the_results": {"notes": ["Relaxed NbAl₃: space group I4/mmm, 4 atoms in the primitive cell, 15.80 Å³ per atom, 4.57 g/cm³", "Neighbours: Nb has 12 Al (4 at 2.71 and 8 at 2.88 Å) [cuboctahedron]. Al1 has 4 Nb at 2.71 Å and 8 Al at 2.88 Å [cuboctahedron]. Al2 has 8 Al (4 at 2.71 and 4 at 2.88 Å) and 4 Nb at 2.88 Å [cuboctahedron]. The shortest Nb–Nb distance is 3.84 Å.", "Formation energy: −0.420 eV per atom, from bcc Nb (space group Im-3m) and fcc Al (space group Fm-3m).", "Magnetism: no moments survive from a start with parallel spins.", "Band gap (vdW-DF-cx): none, as the valence and conduction bands overlap, by at least 0.33 eV. The density of states at the Fermi level, averaged over about 0.1 eV, is 0.15 per eV per atom."]}, "run_times": {"this_calculation": ["VASP, vdW-DF-cx single point (4 atoms, 75 k-points, spin-polarised, light settings): 16 s on 16 vCPUs (AMD EPYC).", "The learned potential PET-OMat, finite-difference Hessian to precondition DFT's relaxation, 2 runs (4 atoms): 10 to 11 s each on 4 vCPUs (AMD EPYC).", "VASP, vdW-DF-cx relaxation, 2 runs (4 atoms, 3 steps): 48 s (400 k-points) and 2.5 min (2,025 k-points) on 16 vCPUs (AMD EPYC).", "VASP, vdW-DF-cx single point with band energies (4 atoms, 800 k-points, bands at 743 k-points): 70 s on 16 vCPUs (Intel Xeon).", "Together these used 77 vCPU-minutes."]}}